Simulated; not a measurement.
{"formula": "ScAl7N8", "space_group": "Cm", "property": "point defect", "of": {"defect": "interstitial H"}, "method": {"name": "HSE06 supercell at one k-point, with the atoms relaxed from where r²SCAN left them after a search in PBEsol, and corrected for its size, with r²SCAN's changes of energy in a larger supercell of 128 atoms", "program": "VASP 6.6.1, with our DFT code for the band gap and the permittivities, and pydefect 0.10.1 for the correction", "known_error": "Hydrogen's levels were 0.09 eV from measured ones on average in eight semiconductors, though in wide gaps it came out deep where a shallow state is also seen; those tests had no larger supercell and no relaxation in the hybrid."}, "notes": ["Charges from +1 to −1 were calculated, in a supercell of 64 atoms whose images lie 9.8 Å apart. There, at one mean-value k-point, away from Γ, VASP relaxed 33 defect structures with PBEsol, and then, with r²SCAN, the best at each charge that the defect held. A relaxation stops, often at its first step in the second functional, once it is predicted to gain under 4 meV more in the first or 8 meV in the second, and that gain is counted. One that runs out of steps may have up to 50 meV left. The size correction (after Kumagai and Oba) uses a static permittivity of 8.4 to 10.0 by axis.", "Only its likeliest places were calculated, so a lower one may have been missed. Only the nearest neighbours are listed, so longer bonds may be left out.", "The remaining notes are on the crystal's structure and ground state.", "The gap in r²SCAN is typically 20 to 30% too narrow, by our tests."], "caution": "Some of these results are doubtful; see the notes after them.", "structure": {"cell": {"a": 10.037, "b": 6.321, "c": 7.426, "beta": 132.42}, "sites": [["Sc", "2a", 0, 0, 0], ["Al", "2a", 0.0914, 0, 0.6677], ["Al", "2a", 0.5068, 0, 0.0055], ["Al", "2a", 0.5827, 0, 0.6645], ["Al", "4b", 0.2544, 0.253, 0.5017], ["Al", "4b", 0.3413, 0.2476, 0.1728], ["N", "2a", 0.2063, 0, 1.0004], ["N", "2a", 0.2828, 0, 0.6683], ["N", "2a", 0.7004, 0, 0.0034], ["N", "2a", 0.762, 0, 0.6476], ["N", "4b", 0.0329, 0.2643, 0.1804], ["N", "4b", 0.4455, 0.2523, 0.5033]], "relaxed_in": "r²SCAN", "starting_structure": "an ordered model of a disordered alloy, made by putting other elements into a structure from the Materials Project or the Crystallography Open Database and relaxing it with the learned potential PET-OMat"}, "values": {"host_band_gap_eV": 5.38, "stable_charges": [1, -1], "transition_levels": [{"charges": "+1/-1", "above_valence_band_eV": 3.35, "below_conduction_band_eV": 2.03}]}, "ground_state": {"method": "r²SCAN", "program": "our DFT code", "energy_above_hull_meV_per_atom": 84, "magnetic_order": "none"}, "notes_on_the_results": {"notes": ["VASP then relaxed the perfect cell and three of the defect's structures in HSE06, on the same lattice. The perfect cell's atoms moved by up to 0.01 Å, which gained 0.00 eV, and the defect's structures were given the same moves beforehand. The valence-band top is the perfect cell's highest level, moved by r²SCAN's step from its k-point to the true top. The gap of 5.38 eV is HSE06's by our DFT code on r²SCAN's structure, plus the 0.03 eV by which relaxing widened it at the cell's k-point.", "With r²SCAN, VASP also relaxed the states that are stable or nearly so in a larger supercell, of 128 atoms whose images lie 11.9 Å apart, and corrected them likewise. That changed their energies by −0.01 eV at +1, 0.00 eV at 0 and +0.01 eV at −1. HSE06 wasn't run in that cell, and its energies at those charges are given the same changes.", "As the Fermi level rises through the gap, the defect's charge goes from +1 to −1. (+1/−1) lies 3.35 eV above the valence-band top and 2.03 eV below the conduction-band bottom. It takes more than one electron at once (negative U), and there the charge 0 lies 1.28 eV higher.", "Counting from the valence-band top, the study from r²SCAN's energies, in HSE06's gap of 5.35 eV on r²SCAN's structure, has (+1/−1) at 3.35 eV.", "At a charge of +1, it has 1 N at 1.04 Å. At a charge of −1, it has 2 Al at 1.77 to 1.79 Å and 1 Sc at 1.85 Å.", "The defect's own relaxation in HSE06 gained 0.01 eV at +1, 0.01 eV at 0 and 0.01 eV at −1.", "From H₂ gas at 1000 K and 1 bar, whatever else that would form, H⁺ costs −1.16 eV with the Fermi level at the valence-band top.", "HSE06 often makes so wide a gap too narrow, by a few tenths of an eV or, in the widest, by over 2 eV, so levels may lie further from one edge or both than is given, and one just inside the true gap may be missed."]}, "run_times": {"this_property": ["Our DFT code, r²SCAN single point (16 atoms, 63 k-points): 8 s on 4 vCPUs (AMD EPYC).", "Our DFT code, HSE06 single point with band energies (16 atoms, 32 k-points, bands at 3 k-points): 47 s on 16 vCPUs (AMD EPYC).", "Our DFT code, r²SCAN single point with band energies (16 atoms, 108 k-points, bands at 4 k-points): 12 s on 4 vCPUs (AMD EPYC).", "Our DFT code, r²SCAN DFPT Γ-point phonons, permittivity and Born charges with their ground state (16 atoms, 63 k-points, 63-point k-mesh for the density and further k-points of its own for the field's response): 95 s on 16 vCPUs (Intel Xeon).", "pydefect, finite-size charge corrections, 37 runs: 2 to 3 s each on 4 vCPUs, summing to 79 s.", "Its runs, timed or not, include those on the perfect crystal, and the semilocal search for the defect's structures."]}}